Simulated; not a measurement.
{"what": "the Si 2p XPS line, atom by atom", "series": ["the Si 2p line in this stack, by the atom's bonds and depth, with typical atoms of the commonest and the most unlike bondings"], "stack": "amorphous SiO₂ on amorphous InGaZnO₄", "model": "The clean cell has 245 atoms and is 11.0 × 11.0 Å in the plane. It repeats 14 Å of amorphous InGaZnO₄ and 12 Å of amorphous SiO₂, with no vacuum. The periodic stack has 14 Å of amorphous InGaZnO₄ and 12 Å of amorphous SiO₂, with two abrupt interfaces and no hydrogen. Both glasses were melted and quenched together, with walls to keep their cations from mixing, on the learned potential NEP89, and then annealed on the learned potential PET-MAD, while a restraint kept the layers from polarising along the normal. This one was chosen from 8 that r²SCAN relaxed, by their energies, gaps, built-in fields and odd coordinations. r²SCAN aged it by keeping whichever of 644 local disturbances lowered it, and relaxed its atoms and its period at a fixed area. The disorder of so small a cell leaves a built-in field of about 0.6 V/nm in the amorphous SiO₂, in r²SCAN. It is one model of many possible local structures.", "method": "XPS binding energies by ΔSCF in VASP 6.6.1, with plane waves to 420 eV and PAW potentials, in the screened hybrid HSE06, the meta-GGA r²SCAN and the GGA PBEsol, each self-consistent. A binding energy is the total energy with one core electron taken from one atom, less the ground state's, with the atoms held. The valence electrons relax about the hole. The hole is spherical and has no spin, and the other core electrons are frozen, so there are no multiplets, spin–orbit splittings, satellites or widths. The structures were relaxed beforehand in our DFT code's HSE06. The runs have the one k-point (¼, ¼, ¼). The electron leaves the cell, and the hole's periodic images are removed by this study's own solution of Komsa and Pasquarello's model, with the layers' calculated optical permittivities. That leaves a lone hole at its nearest interface, with the thick layer on each side going on for ever, and with any layer of under 8.5 Å between them as it is. No layer has free carriers. The PAW files are Ga_d, In_d, O, Si_GW and Zn. VASP's warning from BRMIX comes once, as a charged cell's run starts from neutral atoms' densities, and is harmless there. Where mixing didn't settle, a run went on by direct minimisation, and any error from FEXCP is that first try's.", "known_errors": "Against measurements, this study's HSE06 values (r²SCAN's at metals) were off on average by 0.32 eV (28.4%) in 55 shifts of atoms at interfaces or defects (with the right sign in 50 of the 51 of 0.3 eV or more), 0.33 eV (12.1%) in 16 shifts between layers (with the right sign in 16 of the 16 of 0.3 eV or more) and 0.42 eV (42% of a typical shift of 1 eV) in 38 lines counted from another element's or from a metal's Fermi level. Our marks are 25% with nine right signs in ten for each of the first two groups, and 0.5 eV for the third. By those, the first misses. Without GeO₂'s values, whose miss led us to change Ge's PAW file, the first group was 0.29 eV (26.6%) off, and the first misses. 49 more measured values have no calculated one. A measured peak's assignment to a bonding is itself often inferred, and some were measured on another shell, as Ga's and Ge's 3d. Of the shifts in the first two groups, Si's 36 were 0.20 eV (10.8%) off. As a test of the frozen core, HSE06's shifts between gas molecules were set against all-electron ΔSCF in PySCF: Si 2p was, on average over 5 shifts, 0.26 eV (12%) too large. In r²SCAN, a cell of twice the area moved six shifts in three clean stacks by up to 0.04 eV (4% of a shift of 1 eV), and a 4 × 4 mesh of k-points by up to 0.01. A shift between two layers includes this model's interface dipole. Its error can only be judged from the band offsets, which have the functional's own error too. In our DFT code's HSE06 its barrier for holes from amorphous InGaZnO₄ into amorphous SiO₂, as a mean over its interfaces, is 0.81 eV (51%) under one laboratory's measurement.", "conventions": "A shift is positive where the binding energy is higher, and counts from a layer's mean line in the clean stack: Si 2p from that of the amorphous SiO₂. A mean line is that of the layer's regular inner atoms, with their mean initial state and the mean screening of up to three of them. A shift's initial-state part is that of the core's Kohn–Sham level in the ground state, and its final-state part is the rest, which comes from how the hole is screened. Each binding energy is calculated as a difference from the same line in a gas, and put on an absolute scale by the measured Si 2p at 107.3 eV in SiH₄ (as given in Ozaki, arXiv:1607.05544, 2016). A shift uses no measured value. The valence edge of amorphous InGaZnO₄ is its bulk's, at the layer's middle in the clean stack, in each functional's own bands, and a crystal's includes spin–orbit coupling. Its distance from this cell's last filled level is our DFT code's, with r²SCAN's for PBEsol. A measurement from the Fermi level is higher by that level's height over the edge. An IAO charge is an atom's charge in our DFT code's intrinsic atomic orbitals, in HSE06, without the hole. Atoms keep their numbers in the clean stack. A depth counts from the plane that divides two layers, which an interface's own atoms can lie on either side of. Interface 1 is amorphous InGaZnO₄ under amorphous SiO₂. Interface 2 is amorphous InGaZnO₄ over amorphous SiO₂.", "mean_lines": [{"line": "Si 2p", "layer": "amorphous SiO₂", "inner_atoms": 19, "of_which_a_hole_counts_in_the_mean": 3, "shift_eV": "the zero", "Si 2p binding energy from the valence edge of amorphous InGaZnO₄, eV": {"HSE06": 100.33, "r²SCAN": 101.15, "PBEsol": 101.21}, "standard_deviation_of_their_initial_state_shifts_in_PBEsol_eV": 0.23, "slope_of_the_layer's_initial_state_shifts_along_z_in_PBEsol_eV_per_nm": 0.53, "part of the line that is screening by the other layers, in the continuum model, eV": -0.11}], "atoms_with_a_hole": [{"atom": "Si157", "place": "0.3 Å into the amorphous InGaZnO₄ from interface 1", "bonds_angstrom": {"O127": 1.592, "O245": 1.628, "O136": 1.634, "O202": 1.641}, "iao_charge": 1.7, "parts_of_PBEsol's_shift_eV": {"initial_state": -1.06, "final_state": -0.55}}, {"atom": "Si161", "place": "3.8 Å into the amorphous SiO₂ from interface 1", "bonds_angstrom": {"O116": 1.6, "O112": 1.614, "O97": 1.621, "O197": 1.622}, "iao_charge": 1.84, "Si 2p shift, eV": {"HSE06": -0.03, "r²SCAN": -0.03, "PBEsol": -0.03}, "parts_of_PBEsol's_shift_eV": {"initial_state": 0.02, "final_state": -0.05}}, {"atom": "Si143", "place": "5.5 Å into the amorphous SiO₂ from interface 2", "bonds_angstrom": {"O113": 1.615, "O80": 1.623, "O91": 1.628}, "iao_charge": 1.82, "Si 2p shift, eV": {"HSE06": 0.02, "r²SCAN": 0.01, "PBEsol": 0.0}, "parts_of_PBEsol's_shift_eV": {"initial_state": 0.01, "final_state": -0.01}}, {"atom": "Si150", "place": "5.0 Å into the amorphous SiO₂ from interface 2", "bonds_angstrom": {"O129": 1.596, "O240": 1.604, "O113": 1.621, "O215": 1.626}, "iao_charge": 1.85, "Si 2p shift, eV": {"HSE06": -0.03, "r²SCAN": -0.03, "PBEsol": -0.02}, "parts_of_PBEsol's_shift_eV": {"initial_state": -0.08, "final_state": 0.06}}, {"atom": "Si155", "place": "0.2 Å into the amorphous SiO₂ from interface 2", "bonds_angstrom": {"O132": 1.615, "O90": 1.62, "O228": 1.642, "O87": 1.654}, "iao_charge": 1.76, "parts_of_PBEsol's_shift_eV": {"initial_state": 0.27, "final_state": -0.48}}, {"atom": "Si156", "place": "0.1 Å into the amorphous InGaZnO₄ from interface 2", "bonds_angstrom": {"O211": 1.568, "O195": 1.619, "O81": 1.64, "O185": 1.696}, "iao_charge": 1.75, "parts_of_PBEsol's_shift_eV": {"initial_state": -0.33, "final_state": -0.44}}], "agreement_of_the_functionals_on_those_shifts": {"margin": 0.1, "all methods": {"on_each_atom's_sign": {"agree": 3, "disagree": 0, "too_close_to_tell": 3}, "on_each_pair's_order": {"agree": 12, "disagree": 0, "too_close_to_tell": 3}}, "r²SCAN against HSE06": {"on_each_atom's_sign": {"agree": 3, "disagree": 0, "too_close_to_tell": 3}, "on_each_pair's_order": {"agree": 12, "disagree": 0, "too_close_to_tell": 3}, "mean_difference": -0.0133, "mean_absolute_difference_as_percent_of_the_mean_size": 3.0, "mean_absolute_difference_in_changes_between_atoms_as_percent_of_their_mean_size": 2.8}, "PBEsol against HSE06": {"on_each_atom's_sign": {"agree": 3, "disagree": 0, "too_close_to_tell": 3}, "on_each_pair's_order": {"agree": 12, "disagree": 0, "too_close_to_tell": 3}, "mean_difference": -0.00833, "mean_absolute_difference_as_percent_of_the_mean_size": 7.2, "mean_absolute_difference_in_changes_between_atoms_as_percent_of_their_mean_size": 7.2}}, "PBEsol's initial-state shifts of all the Si atoms, with no hole": [{"layer": "amorphous SiO₂", "bonded_to": "four O", "atoms": 35, "mean_eV": -0.03, "range_eV": [-1.06, 0.58]}], "median minutes for one hole on 32 CPUs, with each functional starting from the last one's orbitals": {"PBEsol": 5.9, "r²SCAN": 8.1, "HSE06": 64.4}, "run_times": ["single points of the ground state in VASP, in PBEsol, then r²SCAN, then HSE06 (245 atoms): 4,713 s on 32 vCPUs (Intel Xeon).", "single points with a core hole in VASP, in PBEsol, then r²SCAN, then HSE06, 6 runs (245 atoms): 4,135 to 5,872 s each on 32 vCPUs (AMD EPYC)."]}